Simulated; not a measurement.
{"formula": "CoMnO4", "space_group": "Pmc2_1", "property": "piezoelectric response", "method": {"name": "r²SCAN+U+rVV10 (U = 2.3 eV on Co and 1.7 eV on Mn), from the Berry phases and stresses of strained cells, the Born charges and the vibrations at Γ, at 0 K, with those charges from Berry phases, and with the electronic permittivity in HSE06, in its magnetic order", "program": "dft", "known_error": "In our tests of r²SCAN on three crystals like wurtzite, d₃₃ was 2 to 20% from the measured one, and a soft crystal's coefficients, or those whose electrons' and atoms' parts largely cancel, can be much further off; none of those tests was on a magnet."}, "notes": ["Perturbation theory here doesn't take r²SCAN with spin, so the electronic permittivity, on which k² and g rest in part, is HSE06's. In our tests HSE06's electronic permittivity was 5% below the measured one in MnO, and 7 to 25% below PBEsol+U's in four oxides.", "The coefficients are the independent ones of one domain, in Voigt's notation, with x along a and y in the plane of a and b. e is for a held strain, and d for a free crystal. Both change sign in the inverted crystal.", "The remaining notes are on the crystal's structure and ground state.", "In our tests on oxides, the gap in r²SCAN with a U missed measured ones by 0.5 eV on average, and was about as often too wide as too narrow.", "r²SCAN+U+rVV10 can choose the wrong magnetic order, or give one to a crystal that really has none."], "caution": "Some of these results are doubtful; see the notes after them.", "structure": {"cell": {"a": 2.845, "b": 4.896, "c": 8.76}, "sites": [["Co", "2a", 0, 0.1686, 0], ["Mn", "2b", 0.5, 0.3313, 0.5002], ["O", "2a", 0, 0.162, 0.3923], ["O", "2a", 0, 0.4992, 0.1081], ["O", "2b", 0.5, 0.0054, 0.107], ["O", "2b", 0.5, 0.3321, 0.8929]], "relaxed_in": "r²SCAN+U+rVV10 (U = 2.3 eV on Co and 1.7 eV on Mn)", "starting_structure": "a calculated one from the Materials Project"}, "values": {"largest_longitudinal_e_C_per_m2": 0.07, "largest_longitudinal_d_pC_per_N": 2.6, "largest_shear_d_pC_per_N": 7.1, "size_of_hydrostatic_d_pC_per_N": 0.4, "largest_longitudinal_g_mV_m_per_N": 24.7, "largest_thickness_coupling_k2_percent": 0.0, "largest_shear_thickness_coupling_k2_percent": 0.4, "largest_clamped_film_e31f_C_per_m2": 0.1, "largest_harvesting_figure_GPa": 0.12, "e_C_per_m2": {"e15": 0.09, "e24": 0.08, "e31": 0.02, "e32": 0.02, "e33": -0.02}, "d_pC_per_N": {"d15": 6.5, "d24": 7.1, "d31": 0.1, "d32": 0.1, "d33": -0.5}, "elastic_constants_GPa": {"C11": 356, "C12": 83.9, "C13": 21.8, "C22": 346, "C23": 20.9, "C33": 48.3, "C44": 11.9, "C55": 13.3, "C66": 118}}, "ground_state": {"method": "r²SCAN+U+rVV10", "program": "dft", "energy_above_hull_meV_per_atom": 145, "magnetic_order": "ferromagnetic"}, "notes_on_the_results": {"notes": ["The longitudinal e is largest in size along (x, y, z) = (0.84, 0.00, 0.54), at +0.07 C/m². Of that, +0.03 comes from the electrons with the atoms held, and +0.04 from the atoms' shifts.", "A plate's most nearly longitudinal thickness vibration has a coupling k² of under 0.1%, however the plate is cut. A shear thickness vibration's k² is up to 0.4%, with the normal along b. Its motion is along (x, y, z) = (0.00, 0.00, 1.00), with an e of 0.08 C/m² in size and a stiffness at zero field of 11.9 GPa. The static permittivity along that normal is 17.8.", "In a film that its substrate holds in the plane, the transverse coefficient e₃₁,f, which is the charge on its faces for a stretch in the plane, is up to 0.10 C/m² in size, with the film's normal along (x, y, z) = (0.00, 0.83, 0.56). With that normal, e₃₁,f is −0.10 C/m² for a stretch along (x, y, z) = (0.00, −0.56, 0.83), against −0.02 for one across that. Of the −0.10, −0.04 comes from the electrons with the atoms held, and −0.06 from the atoms' shifts, to which the vibration at 519 cm⁻¹ (72% O, 17% Mn and 11% Co, by kinetic energy) gives −0.38. The harvesting figure e₃₁,f²/ε is up to 0.12 GPa, with the normal along (x, y, z) = (0.49, 0.00, 0.87), where e₃₁,f is 0.09 C/m² in size and the film's relative permittivity is 6.9.", "In size, the largest longitudinal d is 2.6 pC/N, along (x, y, z) = (0.00, 0.83, 0.56). The largest voltage coefficient g of a plate with electrodes on its faces, which is d over the free crystal's permittivity, both along its normal, is 24.7 mV m/N, along (x, y, z) = (0.00, 0.70, 0.71). The largest shear coefficient of any cut is 7.1 pC/N in size, with the field along b, and the shear in a plane that contains the field. The hydrostatic coefficient, which is the polarisation that an equal pressure on all sides gives, is 0.4 pC/N in size. For a field along the polar axis, in whichever sense gives the larger result, the least of the three principal strain coefficients is −0.1 pC/N. That is no further from zero than its error of 0.8 pC/N, so its sign isn't settled.", "No total e here reaches 0.1 C/m², and two programs' values can differ by 0.02 C/m², so e and the figures that follow from it are rough.", "A comparison in PBEsol, with a U of 3.32 eV on Co and 3.9 eV on Mn, without dispersion forces, on the crystal relaxed again, gave no result. Under a small strain the magnetic atoms' orbitals changed their filling, so the response couldn't be followed. That relaxation, and any run in PBEsol with phonons or Berry phases, count in this record's times, but not in its values.", "The remaining notes are on the crystal's structure and ground state.", "The crystal's relaxation moved far from the starting structure.", "The crystal's relaxation began in space group P2_1 with 12 atoms in the primitive cell, and ended within 0.03 Å of the higher symmetry of space group Pmc2_1.", "Another structure of this formula, one from the Materials Project in space group Cmmm, lies 53 meV per atom below the crystal."]}, "run_times": {"this_property": ["r²SCAN+U+rVV10 finite-difference Γ-point phonons with their ground state (12 atoms, 112 k-points, spin-polarised): 4.6 min on 16 vCPUs (AMD EPYC).", "r²SCAN+U+rVV10 single point with Berry-phase polarisation, 32 runs (12 atoms, spin-polarised): from 12 s (240 k-points) to 34 s (336 k-points) on 16 vCPUs (AMD EPYC), summing to 12 min.", "HSE06 single point (12 atoms, 36 k-points, spin-polarised): 2.7 min on 16 vCPUs (AMD EPYC).", "HSE06 DFPT permittivity and Born charges with their ground state (12 atoms, 36 k-points, further k-points of its own for the field's response, spin-polarised): 3.0 min on 16 vCPUs (AMD EPYC).", "PBEsol+U single point, 4 runs (12 atoms, spin-polarised): from 7 s (48 k-points, light settings) to 17 s (72 k-points) on 4 vCPUs (AMD EPYC), summing to 44 s.", "PBEsol+U search for the lowest filling of the orbitals, 2 runs (12 atoms, 30 k-points, spin-polarised, light settings): 11 to 72 s each on 4 vCPUs (AMD EPYC).", "PBEsol+U relaxation, 2 runs (12 atoms, spin-polarised): 14 s (64 k-points, 2 steps) and 39 s (72 k-points, 9 steps) on 4 vCPUs (AMD EPYC).", "PBEsol+U relaxation (12 atoms, 288 k-points, spin-polarised, 2 steps): 18 s on 16 vCPUs (AMD EPYC).", "PBEsol+U single point with band energies (12 atoms, 288 k-points, bands at 99 k-points, spin-polarised): 19 s on 16 vCPUs (AMD EPYC).", "PBEsol+U single point with band energies, 2 runs (12 atoms, 288 k-points, spin-polarised): 25 s (bands at 15 k-points) and 29 s (bands at 30 k-points) on 4 vCPUs (AMD EPYC).", "PBEsol+U DFPT Γ-point phonons, permittivity and Born charges with their ground state (12 atoms, 160 k-points, 640-point k-mesh for the field's response in a reduced basis, 1,440-point k-mesh for the sum of the electric susceptibility, spin-polarised): 11 min on 16 vCPUs (AMD EPYC).", "PBEsol+U single point with Berry-phase polarisation (12 atoms, 336 k-points, spin-polarised): 55 s on 4 vCPUs (AMD EPYC).", "PBEsol+U single point with Berry-phase polarisation (12 atoms, 336 k-points, spin-polarised): 20 s on 16 vCPUs (AMD EPYC).", "Together these used 9.3 vCPU-hours."]}}